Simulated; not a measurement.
{"formula": "GaAs", "space_group": "F-43m", "property": "point defect", "of": {"defect": "interstitial K"}, "method": {"name": "r²SCAN supercell at one k-point, searched from several starting structures in PBEsol, relaxed in VASP, given its energies by single points in our DFT code, corrected for its size, and set against HSE06's band edges, with VASP's changes of energy in a larger supercell of 128 atoms", "program": "VASP 6.6.1 for the supercells' structures, with our DFT code for their energies, our DFT code for the band edges and the permittivity, and pydefect 0.10.1 for the correction", "known_error": "This sort of defect wasn't checked systematically, but donors' levels deeper than 0.1 eV were 0.4 eV from measured ones on average, and anion vacancies' 0.6 eV; formation energies were 0.5 eV off for Schottky and Frenkel pairs, nearly all in halides, and a like calculation of neutral oxygen vacancies was 0.8 eV off; those tests had no larger supercell. All those tests but the oxygen vacancies' had VASP's energies for the supercells, and not our DFT code's. The cells weren't relaxed again in our DFT code, which would usually change the energies only slightly."}, "notes": ["Charges from +1 to −1 were calculated, in a supercell of 54 atoms whose images lie 12.0 Å apart. There, at one mean-value k-point, away from Γ, VASP relaxed nine defect structures with PBEsol, and then, with r²SCAN, the best at each charge that the defect held. A relaxation stops, often at its first step in the second functional, once it is predicted to gain under 4 meV more in the first or 8 meV in the second, and that gain is counted. One that runs out of steps may have up to 50 meV left. The size correction (after Kumagai and Oba) uses a static permittivity of 13.6.", "Only its likeliest places were calculated, so a lower one may have been missed. Only the nearest neighbours are listed, so longer bonds may be left out."], "caution": "Some of these results are doubtful; see the notes after them.", "structure": {"cell": {"a": 5.666}, "sites": [["Ga", "4a", 0, 0, 0], ["As", "4c", 0.25, 0.25, 0.25]], "relaxed_in": "r²SCAN", "starting_structure": "a measured one from the Crystallography Open Database"}, "values": {"host_band_gap_eV": 1.35, "stable_charges": [1, 0], "transition_levels": [{"charges": "+1/0", "above_valence_band_eV": 1.35, "below_conduction_band_eV": 0.01, "kind": "shallow donor"}], "formation_energy_with_fermi_level_at_valence_band_top_eV": {"+1": 2.59, "0": 3.94}, "formation_energy_with_fermi_level_in_mid_gap_eV": 3.26, "growth_for_these_energies": {"favours_the_defect": "most", "chemical_potentials_from_elements_at_0_K_eV": {"K": -0.81}, "in_equilibrium_with": ["solid K₃Ga₁₃ from the Materials Project", "solid K₃Ga₃As₄ from the Materials Project"]}}, "ground_state": {"method": "r²SCAN", "program": "our DFT code", "energy_above_hull_meV_per_atom": 0, "magnetic_order": "none"}, "notes_on_the_results": {"notes": ["Aligned by the mean electrostatic potential, HSE06's valence-band top lies 0.16 eV below r²SCAN's, and its conduction-band bottom 0.25 eV above r²SCAN's, whose gap is 0.94 eV with the supercell's settings. Unless it is said below, a deep level stays put while those edges move, so its depth changes by that edge's shift.", "The formation energies and levels are from single points in our DFT code with r²SCAN, at the same k-point, on the structures that VASP relaxed: the perfect cell's and the defect's at charges of +1, 0 and −1. The elements' energies are our DFT code's too, as the chemical potentials are. The structures, the spins, the orbitals that decide which states count, the band masses and the changes in the larger supercell are VASP's. So are r²SCAN's own gap and band edges above.", "With r²SCAN, VASP also relaxed the states that are stable or nearly so in a larger supercell, of 128 atoms whose images lie 16.0 Å apart, and corrected them likewise. That changed their energies by −0.12 eV at +1. The results include those changes, while the structures and any other state's energy are the first cell's. Counting from the valence-band top, the first cell alone gave (+1/0) shallow, under 0.01 eV from the conduction-band bottom by a hydrogen-like model. A still larger cell might move the formation energy by up to as much again, either way.", "The level (+1/0) is shallow: no deeper state of its electron was found by a search that began in PBEsol, and a hydrogen-like model with a calculated band mass of 0.072 free-electron masses binds it by under 0.01 eV.", "At a charge of +1, it has 4 Ga at 2.70 Å and 6 As at 2.93 Å.", "From its element at 0 K, whatever else that would form, it costs 0.81 eV less.", "With the Fermi level at the valence-band top, the formation energy is 7.26 eV at a charge of −1. By these runs that charge is never stable, and in a larger cell the defect may not keep it.", "The functionals r²SCAN, HSE06 and DD-RSH-CAM agree that this defect can turn positive (a donor level), and that it is stable at a charge of +1 and 0. A level counts here however deep it is, and needn't dope the crystal. The one level that can be compared is (+1/0): r²SCAN, HSE06 and DD-RSH-CAM make it shallow by the same hydrogen-like model, and differ by under 1% of the gap. These results aren't independent: each hybrid starts from r²SCAN's structures and spins and tries no other charge, and r²SCAN takes HSE06's band edges. The programs differ too, since r²SCAN's energies are our DFT code's and a hybrid's are VASP's, which can account for part of any disagreement.", "The remaining notes are on the crystal's structure and ground state.", "At its size, the gap in r²SCAN is typically 20 to 40% too narrow, by our tests, and can be under half the real one."]}, "run_times": {"this_property": ["Our DFT code, r²SCAN single point, 5 runs: from 3 s (2 atoms, 6×6×6 k-mesh) to 72 s (55 atoms, 1 k-point, spin-polarised) on 4 vCPUs, summing to 2.8 min.", "Our DFT code, HSE06 single point with band energies (2 atoms, 7×7×7 k-mesh, bands at 1 k-point): 8 s on 16 vCPUs (AMD EPYC).", "Our DFT code, r²SCAN single point with band energies (2 atoms, 7×7×7 k-mesh, bands at 4 k-points): 4 s on 4 vCPUs (AMD EPYC).", "Our DFT code, r²SCAN DFPT Γ-point phonons, permittivity and Born charges with their ground state (2 atoms, 8×8×8 k-mesh, further k-points of its own for the field's response): 16 s on 4 vCPUs (Intel Xeon).", "pydefect, finite-size charge corrections, 11 runs: 2 to 3 s each on 4 vCPUs, summing to 26 s.", "Its runs, timed or not, include those on the perfect crystal, and any on an element, but not those behind its hull of competing phases."]}}